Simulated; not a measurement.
{"formula": "SrTiGeO5", "space_group": "C2/c", "property": "spin–orbit splittings at the band edges", "method": {"name": "r²SCAN with spin–orbit coupling", "program": "dft", "known_error": "In our tests on 11 semiconductors with no atom heavier than tellurium, r²SCAN's split-off energies were typically 5% under the measured ones (in Carrier and Wei, arXiv:cond-mat/0403409), while its gaps are usually too narrow, and its spin splittings have had only one test against measurement (Sakano et al., arXiv:1205.3005)."}, "notes": ["The bands, and so the gap, were made self-consistent with spin–orbit coupling, with no atom moved.", "The crystal has an inversion, which with time reversal keeps every level twofold, so no band's spins are split.", "Coordinates of k are in the reciprocal axes of the conventional cell.", "The remaining notes are on the crystal's structure and ground state.", "In a wide-gap oxide of Ti, V, Nb, Ta, Mo or W, the gap in r²SCAN is typically 0 to 15% below the measured edge of absorption, by our tests."], "structure": {"cell": {"a": 6.797, "b": 9.082, "c": 7.203, "beta": 113.32}, "sites": [["Sr", "4e", 0, 0.329, 0.25], ["Ti", "4a", 0, 0, 0], ["Ge", "4e", 0, 0.6863, 0.25], ["O", "4e", 0, 0.0583, 0.25], ["O", "8f", 0.0982, 0.2051, 0.6036], ["O", "8f", 0.1943, 0.433, 0.9165]], "relaxed_in": "r²SCAN", "starting_structure": "a guess, made by putting other elements into a known structure and scaling its cell"}, "values": {"r²SCAN_gap_without_the_coupling_eV": 3.25, "r²SCAN_gap_with_the_coupling_eV": 3.25, "valence_top_at": "near k = (0.37, 0.04, −0.29)", "conduction_bottom_at": "Γ", "valence_spin_splitting_meV": 0, "valence_spin_splitting_coefficient_α_eV_Å": 0, "conduction_spin_splitting_meV": 0, "conduction_spin_splitting_coefficient_α_eV_Å": 0}, "ground_state": {"method": "r²SCAN", "program": "dft", "energy_above_hull_meV_per_atom": 0, "magnetic_order": "none"}, "notes_on_the_results": {"notes": ["Without the coupling, neither edge is a threefold level that lies clear of the other bands, so no split-off energy is given."]}, "run_times": {"this_property": ["r²SCAN+SOC single point with band energies (16 atoms, 48 k-points, with a search for the band edges over many further k-points): 12 s on 16 vCPUs (AMD EPYC)."]}}